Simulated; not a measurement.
{"formula": "BiInNbO6", "space_group": "P4_2nm", "property": "orbital make-up of the electronic states", "method": {"name": "r²SCAN, with Löwdin's projections of the states", "program": "our DFT code", "known_error": "In our tests on 61 crystals, our DFT code and VASP agreed within 0.05 eV on a centre and 1 point on a share nine times in ten, but another choice of orbitals often changes a share by 10 to 60% of itself, and typically moves a centre by 0.1 eV, or by 0.3 for an early metal's d and 0.7 for a metal's p."}, "notes": ["Our DFT code projects the states on free atoms' orbitals, made orthogonal by Löwdin's method, and our own script averages over energy, so counts and shares are approximate.", "A shell's centre is the mean energy of the middle 80% of its filled states, over all its element's atoms, and its marks are the means around their 10% and 90% points. Its count includes its share of the bonds, so a formally empty shell has one too.", "What a shell has below the lowest energy that is counted, as in the 2s bands of N, O and F, is left out, so its count can be short.", "Energies are from the Fermi level, and states are counted down to −12 eV, or −17 for Bi 6s and In 5s. A shell may have gaps between its marks, so its centre is a mean and needn't be a level. Weight in a distant band can pull a mark far out, and the centre too.", "Densities of states are of both spins, and are converged to about 5%, except beside narrow peaks and in dips. Those at the Fermi level are averaged over about 0.1 eV, so beside a steep edge they take in its tail.", "The rest of the states lies in shells that aren't named, such as most elements' outer s, or in no orbital, as between the atoms. Most metals' empty p shells aren't projected on, so their neighbours' counts and shares take in part of that weight.", "These states are calculated without spin–orbit coupling, which would split Bi 6p and In 5p."], "caution": "The crystal's structure or ground state is in some doubt; see the notes after the results.", "structure": {"cell": {"a": 4.883, "c": 10.002}, "sites": [["Bi", "2a", 0, 0, 0], ["In", "2a", 0, 0, 0.3271], ["Nb", "2a", 0, 0, 0.6675], ["O", "4c", 0.1819, 0.1819, 0.5028], ["O", "4c", 0.192, 0.192, 0.8079], ["O", "4c", 0.2094, 0.2094, 0.1639]], "relaxed_in": "r²SCAN", "starting_structure": "a calculated one from the Alexandria database"}, "values": {"filled_shells": {"Bi 6s": {"electrons_per_atom": 1.5, "centre_eV": -8.65, "lower_mark_eV": -10.0, "upper_mark_eV": -0.5}, "Bi 6p": {"electrons_per_atom": 1.1, "centre_eV": -4.73, "lower_mark_eV": -6.1, "upper_mark_eV": -2.8}, "In 5s": {"electrons_per_atom": 0.5, "centre_eV": -5.97, "lower_mark_eV": -6.7, "upper_mark_eV": -3.7}, "In 5p": {"electrons_per_atom": 0.7, "centre_eV": -4.31, "lower_mark_eV": -5.8, "upper_mark_eV": -2.5}, "Nb 4d": {"electrons_per_atom": 2.5, "centre_eV": -4.41, "lower_mark_eV": -6.1, "upper_mark_eV": -2.1}, "O 2p": {"electrons_per_atom": 4.9, "centre_eV": -3.17, "lower_mark_eV": -5.7, "upper_mark_eV": -1.6}}, "states_at_the_fermi_level_per_eV_per_atom": 0.18, "mean_states_per_eV_per_atom_in_ranges_from_the_fermi_level": {"−1.5 to 0 eV": 0.21, "−0.3 to 0 eV": 0.22, "0 to 0.3 eV": 0.19, "0 to 1.5 eV": 0.074}, "shares_at_the_fermi_level_percent": {"O 2p": 58, "Bi 6s": 23, "Nb 4d": 11, "Bi 6p": 2, "In 5p": 1, "In 5s": 1, "the rest": 5}, "states_at_the_fermi_level_per_eV_per_atom_of_its_element": {"Bi 6s": 0.36, "Bi 6p": 0.028, "In 5s": 0.01, "In 5p": 0.014, "Nb 4d": 0.18, "O 2p": 0.15}}, "ground_state": {"method": "r²SCAN", "program": "our DFT code", "energy_above_hull_meV_per_atom": 101, "magnetic_order": "none"}, "notes_on_the_results": {"notes": ["Within 1.5 eV of the Fermi level the density of states, per eV and atom and averaged over about 0.1 eV, is highest (0.84) at the lower end of that range. Within 1.5 eV of the Fermi level it is lowest (0.000) at the upper end of that range.", "The remaining notes are on the crystal's structure and ground state.", "By the formula's charges, its Bi has a partly filled s shell, so in the real crystal those ions may split into two valences and open a gap. In our tests BaBiO₃, SrBiO₃ and BiO₂ were metals with one Bi site, but had gaps in lower forms with two."]}, "run_times": {"this_property": ["Our DFT code, r²SCAN single point with density of states (18 atoms, 196 k-points, 1,372-point k-mesh for the density of states): 41 s on 16 vCPUs (AMD EPYC)."]}}